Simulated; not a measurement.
{"formula": "Ba2FeWO6", "space_group": "Immm", "property": "vacancy", "of": {"defect": "Ba vacancy", "charge": 0}, "method": {"name": "r²SCAN+U (U = 2.5 eV on Fe and 3 eV on W) supercell, relaxed in a fixed cell", "program": "dft", "known_error": ""}, "notes": ["It is in an antiferromagnetic supercell of 60 atoms that repeats every 10.0 Å.", "In the compound the chemical potential of Ba is at most its element's, and wherever it is lower, the vacancy costs less by as much.", "Only the neutral defect was calculated, though in a crystal with a gap a charged one may cost less.", "The values leave out spin–orbit coupling.", "The remaining notes are on the crystal's structure and ground state.", "In our tests on oxides, the gap in r²SCAN with a U missed measured ones by 0.5 eV on average, and was about as often too wide as too narrow.", "r²SCAN+U can choose the wrong magnetic order, or give one to a crystal that really has none.", "With a U, an order of the d orbitals can distort a crystal far more than it really does."], "caution": "Some of these results are doubtful; see the notes after them.", "structure": {"cell": {"a": 5.702, "b": 5.781, "c": 8.25}, "sites": [["Ba", "4i", 0, 0, 0.248], ["Fe", "2b", 0, 0.5, 0.5], ["W", "2d", 0.5, 0, 0.5], ["O", "4j", 0.5, 0, 0.2664], ["O", "8n", 0.2391, 0.2638, 0]], "relaxed_in": "r²SCAN+U (U = 2.5 eV on Fe and 3 eV on W)", "starting_structure": "a measured one from the Crystallography Open Database"}, "values": {"formation_energy_with_its_atom_put_in_its_element_eV": 5.92, "element_as": "bcc Ba (space group Im-3m)", "change_of_net_moment_muB": 2.0}, "ground_state": {"method": "r²SCAN+U", "program": "dft", "energy_above_hull_meV_per_atom": 0, "magnetic_order": "antiferromagnetic"}, "notes_on_the_results": {"notes": ["Those differ slightly, which adds to the error of any difference between the runs, and can by itself fail a check.", "Relaxing moves the nearest atoms: 12 O by 0.09 Å outwards on average.", "The crystal's gap in r²SCAN+U is 1.59 eV, and the vacancy leaves 6.0 empty states in it, about 1.0 eV above the valence band.", "If Ba's charge in the crystal is +2, as was assumed, its vacancy leaves two holes. A U can hold them on single atoms, so relaxations were started with them on chosen atoms, and with none chosen. In the lowest, they go mainly to 2 Fe at 6.7 Å from the empty site. The moment within those atoms' spheres is 4.0 μB, against 3.5 in the crystal. Of the four starts, two ended in that state. The start on 1 Fe at 3.5 Å and 1 Fe at 3.6 Å ended with them on 1 Fe at 3.5 Å and 1 Fe at 3.6 Å, 0.24 eV higher. The start on 1 Fe at 3.5 Å and 1 Fe at 6.7 Å ended with them on 1 Fe at 3.5 Å and 1 Fe at 6.7 Å, 0.10 eV higher, and with a net moment of 0.0 μB in the cell against the lowest's 2.0. No start put a lone hole on a single anion. Other placements may be lower.", "The vacancy is set against the supercell relaxed without it, which lies 0.05 eV under the undistorted crystal. A learned potential (PET-OMat) gave DFT its first guess, and found no other low minimum by pushing the atoms around this vacancy. Two further starting structures for DFT had a new bond between two of the vacancy's anions. Those gave no clearly lower form. Also relaxed: the same site from a starting structure with bonded anions, 0.10 eV higher (its largest move is O's 0.16 Å).", "The remaining notes are on the crystal's structure and ground state.", "The crystal's structure is within 0.1 Å of space group Fm-3m.", "The crystal's relaxation began in space group Fm-3m with 10 atoms in the primitive cell, and didn't keep that symmetry.", "The lowest calculated mixture of competing phases rests on the fitted energy of Fe, with which that metal's compounds are usually off by 0.1 eV for each of its atoms, and seldom by over 0.3. Alloys and other metal-rich compounds of Fe are left out in r²SCAN+U, and one of them might lower the mixture."]}, "run_times": {"this_property": ["The learned potential PET-OMat, relaxations of a supercell with a vacancy (59 atoms, 1 defect position): 40 s on 16 vCPUs (AMD EPYC).", "r²SCAN+U relaxation in a fixed cell, 12 runs (8 k-points, spin-polarised): from 90 s (60 atoms, 7 steps) to 7.4 min (59 atoms, 30 steps) on 16 vCPUs (AMD EPYC), summing to 48 min.", "r²SCAN+U single point (20 atoms, 24 k-points, spin-polarised): 20 s on 4 vCPUs (AMD EPYC).", "r²SCAN+U single point, 4 runs (spin-polarised): from 12 s (20 atoms, 81 k-points) to 2.4 min (60 atoms, 3×3×3 k-mesh) on 16 vCPUs, summing to 5.7 min.", "r²SCAN+U relaxation in a fixed cell, with its SCF unconverged (59 atoms, 8 k-points, spin-polarised): 7.2 min on 16 vCPUs (AMD EPYC).", "r²SCAN+U relaxation in a fixed cell (59 atoms, 8 k-points, spin-polarised, 17 steps): 63 min on 32 vCPUs (AMD EPYC).", "Together these used 50 vCPU-hours.", "Its runs, timed or not, include those on the perfect crystal, but not any shared ones behind its element's energy."]}}